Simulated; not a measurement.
{"formula": "P", "space_group": "P-3m1", "property": "Seebeck coefficient against doping and temperature", "of": {"carriers": "holes"}, "method": {"name": "Boltzmann equation at a constant relaxation time, on r²SCAN's bands with spin–orbit coupling and without rVV10", "program": "The DFT code and BoltzTraP2 26.3.1", "known_error": "In our tests on 18 doped crystals with gaps under 1 eV in r²SCAN, it missed 76 measured coefficients by 24 μV/K in the median, and nine in ten by under 100."}, "notes": ["BoltzTraP2 interpolated the bands from 796 k-points that symmetry leaves distinct, and misses further points near the edges by about 10 meV.", "The undoped values hang on the gap, and the coefficient above all on the assumption that electrons and holes have the same relaxation time. At 300 K they hold only for a perfect crystal, since a real one's defects can outnumber so few carriers.", "Each mass is that of one parabolic band with as many holes and the same conductivity or Seebeck coefficient. Those are of the holes alone, and count the undoped crystal's own among them.", "The values without an axis are for grains of all orientations side by side.", "While one sign of carrier conducts, the coefficient depends on how the relaxation time changes with energy, and not on its length. The second set of values has scattering in proportion to the density of states, which in doped crystals missed measurements by more, nearly always falling short, and sometimes had the wrong sign.", "The highest power factor is sought among the dopings of 10¹⁷ to 10²¹ per cm³ that give the coefficient the carriers' own sign, and leave the Fermi level within 0.5 eV of the gap.", "Doping only moves the Fermi level in the static crystal's bands, which is crude at 10²¹ per cm³. Phonon drag and polarons are left out, and whether the crystal can be so doped or so heated isn't calculated."], "caution": "Some of these results are doubtful; see the notes after them.", "structure": {"cell": {"a": 3.27, "c": 4.658}, "sites": [["P", "2d", "1/3", "2/3", 0.1317]], "relaxed_in": "r²SCAN+rVV10", "starting_structure": "a calculated one from the Alexandria database"}, "values": {"net_doping_per_cm3": [1e+18, 1e+19, 1e+20, 1e+21], "seebeck_coefficient_microvolt_per_K": {"300 K": [548, 359, 165, 31], "600 K": [-109, 211, 226, 60], "900 K": [-126, -69, 200, 87]}, "seebeck_coefficient_with_scattering_by_density_of_states_microvolt_per_K": {"300 K": [525, 343, 152, 24], "600 K": [-117, 179, 211, 49], "900 K": [-66, -17, 194, 72]}, "seebeck_coefficient_by_axis_microvolt_per_K": {"a": {"300 K": [516, 399, 201, 44], "600 K": [-418, -204, 251, 84], "900 K": [-344, -328, 40, 115]}, "c": {"300 K": [551, 355, 160, 27], "600 K": [298, 370, 222, 54], "900 K": [212, 240, 245, 78]}}, "conductivity_over_relaxation_time_1e18_per_ohm_m_s": {"300 K": [0.051, 0.5, 5.0, 46], "600 K": [0.58, 0.71, 4.9, 46], "900 K": [3.2, 3.0, 5.4, 45]}, "conductivity_over_relaxation_time_by_axis_1e18_per_ohm_m_s": {"a": {"300 K": [0.0072, 0.069, 0.78, 14], "600 K": [0.5, 0.29, 1.0, 15], "900 K": [2.9, 2.5, 1.8, 15]}, "c": {"300 K": [0.14, 1.4, 13, 110], "600 K": [0.75, 1.5, 13, 110], "900 K": [3.7, 4.2, 13, 100]}}, "undoped_seebeck_coefficient_microvolt_per_K": {"300 K": -241, "600 K": -155, "900 K": -133}, "undoped_seebeck_coefficient_with_scattering_by_density_of_states_microvolt_per_K": {"300 K": -392, "600 K": -154, "900 K": -71}, "undoped_seebeck_coefficient_by_axis_microvolt_per_K": {"a": {"300 K": -689, "600 K": -426, "900 K": -346}, "c": {"300 K": 446, "600 K": 271, "900 K": 208}}, "undoped_conductivity_over_relaxation_time_1e18_per_ohm_m_s": {"300 K": 0.0078, "600 K": 0.6, "900 K": 3.2}, "undoped_conductivity_over_relaxation_time_by_axis_1e18_per_ohm_m_s": {"a": {"300 K": 0.0071, "600 K": 0.55, "900 K": 2.9}, "c": {"300 K": 0.0093, "600 K": 0.7, "900 K": 3.7}}, "undoped_carriers_of_each_sign_per_cm3": {"300 K": 5.2e+16, "600 K": 4.2e+18, "900 K": 2.4e+19}, "fermi_level_below_the_valence_band_top_eV": {"300 K": [-0.11, -0.05, 0.02, 0.26], "600 K": [-0.18, -0.14, -0.01, 0.25], "900 K": [-0.18, -0.17, -0.06, 0.25]}, "conductivity_mass_in_electron_masses": {"300 K": [0.56, 0.56, 0.57, 0.61], "600 K": [0.58, 0.58, 0.58, 0.62], "900 K": [0.59, 0.59, 0.59, 0.63]}, "seebeck_mass_in_electron_masses": {"300 K": [1.6, 1.6, 1.5, 1.0], "600 K": [1.4, 1.4, 1.3, 1.0], "900 K": [1.2, 1.2, 1.2, 1.0]}, "highest_power_factor_over_relaxation_time_1e10_W_per_m_K2_s": {"300 K": 14, "600 K": 28, "900 K": 42}, "doping_at_that_power_factor_per_cm3": {"300 K": 1e+20, "600 K": 2e+20, "900 K": 4e+20}, "seebeck_coefficient_at_that_power_factor_microvolt_per_K": {"300 K": 162, "600 K": 162, "900 K": 147}, "gap_of_these_bands_eV": 0.36}, "ground_state": {"method": "r²SCAN+rVV10", "program": "dft", "energy_above_hull_meV_per_atom": 53, "magnetic_order": "none"}, "notes_on_the_results": {"notes": ["The undoped crystal's own electrons and holes change the coefficient by 10 μV/K or more up to 10¹⁹ per cm³ at 600 K and up to 10²⁰ at 900 K, and the second set's often at heavier doping and lower temperature too. Those values, of which some even have their sign reversed, hang on the gap, and on giving electrons and holes the same relaxation time. r²SCAN usually makes a gap too narrow. HSE06 gives these bands a gap of 0.81 eV.", "The bands have a gap of 0.36 eV, against a gap of 0.35 eV without spin–orbit coupling.", "Within 0.3 eV of their top, the valence bands have maxima at A (one valley). Valleys with a barrier of under 15 meV between them count as one.", "The remaining notes are on the crystal's structure and ground state.", "The crystal's relaxation began in space group C2/m with 2 atoms in the primitive cell, and ended within 0.03 Å of the higher symmetry of space group P-3m1.", "The crystal lies 53 meV per atom above another structure of this formula, in space group P2/c.", "In r²SCAN+rVV10, a gap as narrow as this crystal's is often half the real one, or less."]}, "run_times": {"this_property": ["r²SCAN single point, 2 runs (2 atoms): 4 s (196 k-points) and 7 s (972 k-points) on 4 vCPUs (AMD EPYC).", "r²SCAN single point with band energies, 3 runs (2 atoms, 480 k-points): from 5 s (bands at 76 k-points) to 10 s (bands at 692 k-points) on 4 vCPUs (AMD EPYC), summing to 21 s.", "r²SCAN+SOC single point with band energies, 3 runs (2 atoms, 400 k-points): from 22 s (bands at 266 k-points) to 27 s (bands at 308 k-points) on 4 vCPUs (Intel Xeon), summing to 76 s.", "BoltzTraP2, band interpolation and Boltzmann transport (2 atoms, 2 bands, 796 irreducible k-points): 20 s on 4 vCPUs (AMD EPYC).", "BoltzTraP2, band interpolation and search for valleys (2 atoms, 2 bands, 796 irreducible k-points): 19 s on 4 vCPUs (AMD EPYC).", "Together these used 9.8 vCPU-minutes."]}}